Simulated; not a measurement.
{"formula": "LiLu(CO3)2", "space_group": "R-3", "property": "effective masses", "method": {"name": "r²SCAN without spin–orbit coupling or phonons, as the bare bands' conductivity masses, averaged over each edge's carriers at 300 K", "program": "The DFT code and BoltzTraP2 26.3.1", "known_error": "In our tests against HSE06 with spin–orbit coupling, r²SCAN's mean masses were 8% off for the electrons of 12 semiconductors and 13% off for the holes of nine, which were mostly too light."}, "notes": ["A carrier's mass is the harmonic mean over directions.", "The distance to the next band is the least at one k-point, among the states within 0.1 eV of the edge.", "r²SCAN puts lutetium's filled 4f level too high, so it may form the valence top here or mix into it, where a real crystal's doesn't.", "Coordinates of k are in the reciprocal axes of the conventional cell.", "The remaining notes are on the crystal's structure and ground state.", "The gap in r²SCAN is typically 20 to 30% too narrow, by our tests."], "caution": "The crystal's structure or ground state is in some doubt; see the notes after the results.", "values": {"electron_mass_mₑ": 1.1, "electron_masses_by_direction_mₑ": {"in the ab plane": 1.0, "along c": 1.4}, "electron_density_of_states_mass_mₑ": 1.1, "effective_density_of_conduction_states_at_300_K_per_cm3": 2.8e+19, "conduction_bottom_at": "zone-boundary point k = (0, 0, 1.5)", "distance_to_the_next_conduction_band_eV": 0.8, "hole_mass_mₑ": 2.6, "hole_masses_by_direction_mₑ": {"in the ab plane": 1.8, "along c": 14}, "hole_density_of_states_mass_mₑ": 8.0, "effective_density_of_valence_states_at_300_K_per_cm3": 5.7e+20, "valence_top_at": "zone-boundary point k = (0.5, 0, 0.5)", "distance_to_the_next_valence_band_eV": 0.19}, "structure": {"cell": {"a": 4.797, "c": 15.614}, "sites": [["Li", "3a", 0, 0, 0], ["Lu", "3b", 0, 0, 0.5], ["C", "6c", 0, 0, 0.2515], ["O", "18f", -0.0081, 0.2638, 0.2508]], "relaxed_in": "r²SCAN", "starting_structure": "a calculated one, made by putting other elements into a structure from the Materials Project or the Crystallography Open Database and relaxing it with the learned potential PET-OMat"}, "ground_state": {"method": "r²SCAN", "program": "dft", "energy_above_hull_meV_per_atom": 0, "magnetic_order": "none"}, "notes_on_the_results": {"notes": ["The remaining notes are on the crystal's structure and ground state.", "Learned potentials relaxed some other structures of this formula and put them higher, and DFT didn't calculate them, so one may still be lower."]}, "run_times": {"this_property": ["r²SCAN single point with band energies (10 atoms, 98 k-points, bands at 114 k-points): 17 s on 4 vCPUs (AMD EPYC).", "r²SCAN single point with band energies, 4 runs (10 atoms, 98 k-points): from 4 s (bands at 291 k-points) to 7 s (bands at 259 k-points) on 16 vCPUs, summing to 19 s.", "BoltzTraP2, band interpolation and Boltzmann transport (10 atoms, 3 bands, 624 irreducible k-points): 10 s on 4 vCPUs (AMD EPYC).", "Together these used 6.9 vCPU-minutes."]}}